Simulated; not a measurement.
{"formula": "CrO(SeO4)", "space_group": "P-1", "property": "Bader charges", "method": {"name": "r²SCAN, with Bader's analysis of the density", "program": "our DFT code", "known_error": "In our tests on over 100 crystals, our DFT code's and VASP's mean charges of an element differed by 0.01 e in the median, and by about 0.3 e at most, in perchlorates, where our DFT code's match a calculation with all the electrons."}, "notes": ["Sites are numbered by element in the order of the structure's list, and are given only where an element's atoms differ by 0.05 e or more.", "A Bader charge is not an oxidation state: in a salt it's usually smaller, and in an alloy it also counts how the atoms share the space.", "Our own script averages the atoms' charges, and gives any maximum of the density on a bond between two like atoms of a non-metal or metalloid to those atoms.", "The remaining notes are on the crystal's structure and ground state.", "r²SCAN can choose the wrong magnetic order, or give one to a crystal that really has none."], "caution": "The crystal's structure or ground state is in some doubt; see the notes after the results.", "structure": {"cell": {"a": 5.242, "b": 5.265, "c": 7.008, "alpha": 109.67, "beta": 109.46, "gamma": 91.14}, "sites": [["Cr", "1a", 0, 0, 0], ["Cr", "1b", 0, 0, 0.5], ["Se", "2i", 0.3788, 0.6244, 0.2512], ["O", "2i", 0.0442, 0.9585, 0.7419], ["O", "2i", 0.2507, 0.7336, 0.0482], ["O", "2i", 0.2748, 0.7575, 0.4583], ["O", "2i", 0.2855, 0.3237, 0.6558], ["O", "2i", 0.3174, 0.2908, 0.1579]], "relaxed_in": "r²SCAN", "starting_structure": "a calculated one from the Alexandria database"}, "values": {"mean_charges_e": {"Cr": 2.12, "Se": 3.0, "O": -1.02}, "charges_of_unlike_sites_e": {"Cr1": 2.06, "Cr2": 2.17, "O1": -0.88, "O2": -1.06, "O3": -1.05, "O4": -1.06, "O5": -1.07}, "mean_basin_volumes_Å3": {"Cr": 6.9, "Se": 8.1, "O": 14.0}}, "ground_state": {"method": "r²SCAN", "program": "our DFT code", "energy_above_hull_meV_per_atom": 55, "magnetic_order": "antiferromagnetic", "kind_of_order_is_decided_in_this_method": false}, "notes_on_the_results": {"notes": ["The remaining notes are on the crystal's structure and ground state.", "The magnetic order is undecided, since the lowest states are too close to rank with confidence.", "Without a U, the gap in r²SCAN of a compound with moments on an open d shell can be several times too narrow."]}, "run_times": {"this_property": ["Our DFT code, r²SCAN single point with Bader charges (28 atoms, 120 k-points, spin-polarised): 46 s on 16 vCPUs (AMD EPYC)."]}}